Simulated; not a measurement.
{"formula": "Ti2I3Cl3", "space_group": "Pm", "property": "refractive index and optical absorption", "method": {"name": "r²SCAN+U+rVV10 by independent particles, moved to HSE06's gap, without excitons, local fields, phonons or spin–orbit coupling", "program": "dft", "known_error": "We have no test on magnets, and in our tests on 54 other crystals with direct gaps over 1.2 eV, it missed the refractive index measured below the gap by 3% on average."}, "notes": ["In a magnet one shift for all transitions is crude, and those within an ion's own shell, which colour many such crystals, are missing. Local fields would lower the index and the absorption most for light polarised perpendicular to its chains. If p, d or f levels of I form a band edge, spin–orbit coupling mixes them, which can brighten a weak or forbidden transition, though not one that parity forbids, and can shrink the spread between polarisations.", "HSE06 can hold up moments and open a false gap in a compound that is really a metal, as many with one d electron or a mixed valence are.", "The onsets share the error of HSE06's gap. In our tests on 44 magnetic insulators of 3d metals, HSE06 missed the measured gap, mostly an edge of absorption, by 0.7 eV on average, and was usually too wide.", "The remaining notes are on the crystal's structure and ground state.", "In our tests on five chlorides and bromides, the gap in r²SCAN with a U was up to 1.5 eV too narrow.", "r²SCAN+U+rVV10 can choose the wrong magnetic order, or give one to a crystal that really has none.", "A U can give moments to a compound with one d electron that really has none, as it does the metal SrVO₃, and VO₂, whose ions really pair."], "structure": {"cell": {"a": 6.487, "b": 6.234, "c": 7.03, "beta": 116.78}, "sites": [["Ti", "2c", 0, 0.2539, 0], ["I", "1a", 0.0392, 0, 0.6892], ["I", "1a", 0.3436, 0, 0.3127], ["I", "1b", 0.6522, 0.5, 0.6827], ["Cl", "1a", 0.7221, 0, 0.0134], ["Cl", "1b", 0.2891, 0.5, -0.0004], ["Cl", "1b", 0.9685, 0.5, 0.2583]], "relaxed_in": "r²SCAN+U+rVV10 (U = 1.4 eV on Ti)", "starting_structure": "a calculated one from the Open Quantum Materials Database"}, "values": {"refractive_index_at_long_wavelengths": 2.15, "electronic_permittivity": 4.62, "refractive_index_at_589_nm": 2.33, "refractive_index_at_589_nm_by_polarisation": {"at 19° from a": 2.12, "at 46° from c": 2.37, "along b": 2.48}, "birefringence_at_long_wavelengths": 0.242, "birefringence_at_589_nm": 0.355, "abbe_number": null, "onset_of_direct_absorption_at_1_per_μm_eV": 2.36, "onset_above_band_gap_eV": 0.09, "onset_of_direct_absorption_at_10_per_μm_eV": 2.97, "direct_absorption_at_589_nm_per_μm": 0, "efficiency_of_an_ideal_solar_cell_0.5_μm_thick_by_direct_absorption_percent": 14.1}, "ground_state": {"method": "r²SCAN+U+rVV10", "program": "dft", "energy_above_hull_meV_per_atom": 36, "magnetic_order": "antiferromagnetic"}, "notes_on_the_results": {"notes": ["Every transition is moved up by 0.81 eV, which makes the least direct gap 2.33 eV, as in HSE06. The band gap in HSE06 is 2.28 eV, and without phonons nothing is absorbed between the two.", "The transition across r²SCAN+U+rVV10's least direct gap is weak: its Kane energy 2|p|²/m is 0.05 eV, as a mean over polarisations. That is summed over the 2 transitions within about 0.03 eV of the lowest. The first transition at that point whose mean Kane energy is 1 eV or more lies 1.48 eV higher.", "Some polarisation reaches 1 per μm at 2.35 eV, and at 2.43 eV all of them do, a spread of 0.08 eV. The first polarisation lies along b and the last at 18° from a, 90° apart.", "Up to 9 eV, the mean ε₂, smoothed by 0.1 eV, has 5 peaks, of which the lowest in energy and the most prominent are 0.59 at 2.5 eV, 4.2 at 4.2 eV, 4.3 at 5.2 eV and 3.6 at 8.6 eV.", "The mean index rises by 0.1204 from 656 to 486 nm, for an Abbe number of 11.1, which doesn't count, since the crystal absorbs at or near those wavelengths.", "Sunlight (AM1.5G) offers 9.3 mA/cm² above the band gap of 2.28 eV, of which a film 500 nm thick on a mirror, with no reflection at its front, absorbs 7.7 by direct transitions. With only the radiative loss of a perfect absorber with that gap, a film's efficiency would be 14.1%."]}, "run_times": {"this_property": ["HSE06 single point with band energies (16 atoms, 18 k-points, bands at 6 k-points, spin-polarised): 58 s on 16 vCPUs (Intel Xeon).", "r²SCAN+U+rVV10 single point with independent-particle optics (16 atoms, 72 k-points, 204 bands, k·p interpolation between the k-points, spin-polarised): 3.4 min on 16 vCPUs (Intel Xeon).", "r²SCAN+U+rVV10 single point with independent-particle optics (16 atoms, 72 k-points, 1 k-point for the optics, 51 empty bands, spin-polarised): 2.8 min on 16 vCPUs (Intel Xeon).", "Together these used 1.9 vCPU-hours."]}}